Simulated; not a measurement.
{"title": "Selective deposition: binding and first reactions of Ta(NtBu)(NMe₂)₃ [(tert-butylimido)tris(dimethylamido)tantalum] on methylated amorphous SiO₂ (a model of SiOCH), with 2.8 Si–CH₃ and 1.4 OH per nm²", "notation": "A star marks what is bound to the surface. NtBu is tert-butylimido and NMe₂ is dimethylamido.", "series": [{"series": "Selective deposition: Ta(NtBu)(NMe₂)₃ [(tert-butylimido)tris(dimethylamido)tantalum] on each surface", "what_changes": "the surface"}, {"series": "Selective deposition: each precursor on methylated amorphous SiO₂ (a model of SiOCH), with 2.8 Si–CH₃ and 1.4 OH per nm²", "what_changes": "the precursor"}], "method": {"slab": "The slab was cut from a glass that the learned potential PET-MAD-S 1.6 quenched from the melt, and that r²SCAN+rVV10 relaxed to zero stress. Its lower part is held, and the cut bonds there are capped with H or OH. That potential chose which silanols to condense, and CH₃ then took the place of four of the six OH that were left. One OH lies in the open, and the other is sheltered, on a Si that also bears a CH₃. r²SCAN+rVV10 relaxed that, and found none of a learned potential's annealed forms lower. For this record DFT relaxed all but the 34 held atoms of the slab's 109 (Si₂₉C₄H₂₀O₅₆), in a periodic cell of 12.05 by 12.04 Å at 91° (1.45 nm²) that is 35 Å high.", "dft": "Plane-wave PAW DFT, with a cutoff of 540 eV (around which the plane waves fade out), the Γ point alone, Gaussian smearing of 0.01 eV and a dipole correction. Each gas is one molecule in a box, at the same cutoff. Structures were converged on r²SCAN+rVV10's own forces, to 0.03 eV/Å unless a doubt says otherwise, by our optimiser, in which a learned potential only chooses the next point. Each energy is then a single point with a search for lower electronic states, magnetic ones included. The values in HSE06-D3(BJ), optB88-vdW, rev-vdW-DF2 and ωB97M-V are such single points on r²SCAN+rVV10's structures, and not those methods' own minima or saddles.", "search_for_poses": "Poses of the whole molecule were proposed by the learned potential PET-MAD-S 1.6.0 and another learned potential, from 240 starts and by brief heating. DFT relaxed 7 of the lowest. The bound state is the lowest that stayed whole, of those and of the reactions' own starts, and a lower one may exist.", "search_for_reactions": "The sorts of reaction were chosen by rule, from the molecule's groups and the face's sites. Each was searched with the potential PET-MAD (PET-MAD-S 1.6, learned from r²SCAN without spin), with D3(BJ) added, from many docked starts at a few sites of each kind and from the lowest poses, by climbing from half-made bonds and by driving them. A second search with a learned potential proposed further paths. DFT followed the likeliest paths of the likeliest sorts, going by their tops and by how firmly their products are held. A product is its own path's, and a lower one may lie at another site. A saddle has a negative curvature in DFT, and was followed down on both sides. No barrier was searched for between the gas, the bound state and a path's own start. A lower path, or another reaction altogether, may exist.", "warnings": "The optimiser's points go through the program's interface for dynamics, which can warn of a trajectory's energy whenever the search jumps to an unrelated structure. A real change of electronic state at a given structure shows against its single point, and is then listed as a doubt.", "states": "All of these are r²SCAN+rVV10's, unless a key names another method. An atom's number is its place in the cell, and a bonded neighbour is any atom within about 1.3 times the sum of the covalent radii, which at a saddle can be a mere contact. Energies count from the surface before the step, with any arriving gas far away. An imaginary wavenumber is from DFT's curvature along a direction that the optimiser's model gave, so its size is a lower limit. A slab's gap and edges are those of the whole thin slab at its k-points, surface states and underside included, so they aren't the material's own. Where a molecule has no bound empty level, its LUMO is a state of its box. The dipole is the whole cell's, and is positive where its positive end is on top. Positions are those of the molecule and the atoms that hold it, with the vacuum along +z."}, "known_errors": ["This method's transition states missed our check against measurements: r²SCAN+rVV10 put 18 of 19, mostly of small molecules on silicon and metals, lower against the gas than experiments do, and was off by 0.38 eV on average (76% of their mean size, or 3.7 decades in a rate at 250 °C), and rev-vdW-DF2 by 0.30 eV (59%). A second check judged r²SCAN+rVV10's mean errors by pass marks that we fixed beforehand. Its measurements are mostly of small molecules, and its desorptions mostly of weakly bound ones, near 200 K. The 55 free-energy barriers to desorption from metals were 22% off, mostly too high, which passes, but is no better than guessing one value for all (rev-vdW-DF2 was 30% off, mostly too low, and misses). Without Au and Ag r²SCAN+rVV10's error is 32%, which would miss. The 31 on bare oxides and graphite were 18% off, which passes (rev-vdW-DF2 was 29% off, and misses). The 20 prefactors of desorption were 1.5 decades off, mostly too high, which only just passes, but is no better than guessing one value for all. The 16 free-energy barriers to a first reaction on metals were 26% off, mostly too low, which misses (rev-vdW-DF2 was 26% off, mostly too low, and misses). The 14 free-energy barriers to a layer's decomposition on metals were 51% off, mostly too high, which misses, and is no better than guessing one value for all (rev-vdW-DF2 was 50% off, and misses). The worst was four times too high, in a perfect layer that left its fragments no free site, and 3 more layers gave no value. The 10 chances that a precursor reacts at a collision were 4.2 decades off, too high in 8, which misses, and is no better than guessing one value for all (rev-vdW-DF2 was 4.0 decades off, too high in 8, and misses). About half of those references are our estimates from the dose that saturates a face, whereas the calculation is for its best site. The 12 chances that H₂ or CH₄ reacts at a collision with a metal were 1.6 decades off, too high in 12, which passes (rev-vdW-DF2 was 1.0 decades off, too high in 10, and passes). The 43 full layers' densities were 27% off, which misses. On metals the outcome was right for 42 of 43 molecules that react on heating, and 18 of 27 that leave whole, which misses. Another 5 of its slowest cases hadn't ended. No rate was checked for a precursor of Mo, Ru or Hf, on a native oxide, or for any precursor on a layer.", "In r²SCAN+rVV10, 39 bound states moved by 0.02 eV on average (1% of the binding), and by 0.2 eV at most. The tops of 34 fastest reactions moved by 0.11 eV (11% of the barrier): four were lower by 0.1 to 0.5 eV, and three were higher, the worst by 0.8 and 1.2 eV. Once a slower reaction's top fell by 0.5 eV, which made it the fastest. Both searches share their potentials and their rules for sites, so they can miss the same path.", "Outside the rates, energies are electronic ones, extrapolated to no smearing, with no zero-point, thermal or entropy terms and no spin–orbit coupling. They hold for this slab and coverage, and the slab's size wasn't varied for this case.", "The face is one ideal slab, without steps, defects or impurities other than any that its description names, and it carries one such molecule in each cell.", "These are calculated steps on ideal slabs, and no forecast of whether or where a film grows, even where the methods agree. A rule that we built on such steps called 22 of 50 published cases of selective deposition rightly (44%), where always saying “no selectivity” gets 25.", "The SiOCH slab may not be in its lowest form. "], "doubts": ["This is one patch of 1.5 nm² of one glass, whose sites differ from each other and from other patches'. It has strained small rings, and hollows about 5 Å deep. Its methyls are all on top, where a real low-k film also has them inside, and often pores."], "binding": {"value": {"quantity": "adsorption energy, which is negative where it binds. With its sign turned it's the barrier to desorption, if none lies in the way of adsorption", "eV": {"r²SCAN+rVV10": -1.1, "HSE06-D3(BJ)": -1.15, "optB88-vdW": -1.28, "rev-vdW-DF2": -0.9, "ωB97M-V": -1.24}, "agreement": "The slab's 5 methods with dispersion agree on the sign, and span 0.38 eV, or 35% of r²SCAN+rVV10's value."}, "relaxed_poses_above_the_lowest_in_r²SCAN+rVV10_eV": "0.00, 0.00, 0.13, 0.16, 0.19, 0.20, 0.25. These are the relaxations' own energies, before any search for a lower magnetic state.", "held_by": "1 bond between its Ta and the face's O and 1 bond between its N and the face's Si", "shortest_distances_Å": {"its Ta to the face's O": 2.17, "its N to the face's Si": 1.96}, "its_most_stretched_bond": "Ta–N, by 15%", "states": {"the surface alone": {"bonded_neighbours_Å": {"Si71": "O78 1.61, O106 1.62, O65 1.62, O66 1.65", "O106": "H107 0.96, Si71 1.62"}, "bader_charges_e": {"Si71": 3.35, "O106": -1.43}, "gap_eV": {"r²SCAN+rVV10": 6.29, "HSE06-D3(BJ)": 7.33}, "band_edges_from_the_vacuum_eV": {"r²SCAN+rVV10": {"highest_filled": -7.73, "lowest_empty": -1.43}, "HSE06-D3(BJ)": {"highest_filled": -8.57, "lowest_empty": -1.24}}, "dipole_e_Å": -0.13}, "the free molecule": {"bonded_neighbours_Å": {"Ta110": "N115 1.78, N135 1.98, N144 2.00, N126 2.00", "N126": "C127 1.45, C125 1.45, Ta110 2.00"}, "bader_charges_e": {"Ta110": 2.5, "N126": -1.26}, "homo_lumo_gap_eV": {"r²SCAN+rVV10": 4.19, "HSE06-D3(BJ)": 4.85}}, "the bound molecule": {"bonded_neighbours_Å": {"Si71": "O78 1.65, O66 1.68, O65 1.71, O106 1.74, N126 1.96", "O106": "H107 0.96, Si71 1.74, Ta110 2.17", "Ta110": "N115 1.77, N144 1.98, N135 2.01, N126 2.30, O106 2.17", "N126": "C127 1.48, C125 1.48, Si71 1.96, Ta110 2.30"}, "bader_charges_e": {"Si71": 3.33, "O106": -1.41, "Ta110": 2.55, "N126": -1.38, "sum over the atoms from the gas": 0.03}, "gap_eV": {"r²SCAN+rVV10": 3.6, "HSE06-D3(BJ)": 4.39}, "dipole_e_Å": 0.22}}, "vibrations": {"method": "r²SCAN+rVV10, harmonic, with imaginary wavenumbers written as negative", "moving_atoms": "C10H28N4OSiTa", "zero_point_energy_less_the_reactants_eV": 0.14, "wavenumbers_per_cm": [3784, 3163, 3110, 3108, 3107, 3105, 3100, 3099, 3098, 3092, 3090, 3089, 3077, 3063, 3052, 3022, 3016, 3016, 3011, 3010, 2994, 2980, 2970, 2963, 2945, 2933, 2929, 2919, 1510, 1507, 1505, 1501, 1492, 1490, 1488, 1487, 1484, 1482, 1477, 1476, 1475, 1472, 1467, 1465, 1460, 1456, 1454, 1453, 1448, 1427, 1425, 1423, 1403, 1372, 1370, 1296, 1279, 1271, 1246, 1230, 1228, 1180, 1179, 1177, 1168, 1149, 1146, 1143, 1108, 1096, 1095, 1071, 1068, 1043, 1041, 1039, 1026, 982, 966, 951, 935, 914, 913, 813, 733, 660, 608, 570, 552, 550, 547, 524, 517, 507, 504, 483, 404, 379, 370, 364, 349, 332, 329, 317, 307, 306, 300, 297, 289, 262, 258, 247, 235, 232, 228, 222, 216, 214, 183, 181, 158, 149, 118, 108, 96, 90, 85, 79, 77, 65, 59, 41, 34, 24, 21]}, "positions_Å": "O65 10.44 13.79 13.44; O66 10.44 11.30 13.94; Si71 10.21 12.73 14.77; O78 8.67 13.26 15.02; O106 11.64 13.46 15.43; H107 12.05 14.14 14.88; Ta110 11.98 13.12 17.54; C111 11.30 14.86 20.98; C112 10.45 14.92 19.71; C113 9.05 14.36 20.01; C114 10.33 16.37 19.24; N115 11.08 14.12 18.69; H116 11.38 13.83 21.34; H117 10.85 15.47 21.77; H118 12.31 15.23 20.78; H119 8.59 14.92 20.82; H120 9.11 13.31 20.29; H121 8.41 14.45 19.13; H122 9.78 16.42 18.30; H123 9.80 16.97 19.98; H124 11.32 16.80 19.08; C125 10.78 10.48 16.48; N126 10.31 11.88 16.53; C127 9.11 11.92 17.39; H128 10.10 9.84 15.92; H129 11.76 10.42 16.00; H130 10.89 10.09 17.50; H131 8.76 12.94 17.50; H132 9.36 11.53 18.38; H133 8.31 11.31 16.97; C134 14.56 13.76 16.07; N135 13.68 14.12 17.17; C136 14.25 15.19 17.95; H137 14.16 12.92 15.49; H138 15.56 13.46 16.42; H139 14.70 14.60 15.37; H140 13.57 15.49 18.75; H141 15.21 14.89 18.41; H142 14.46 16.08 17.32; C143 13.69 10.81 18.12; N144 12.61 11.60 18.65; C145 12.15 11.10 19.92; H146 14.04 11.19 17.15; H147 14.56 10.81 18.80; H148 13.39 9.76 17.95; H149 11.32 11.71 20.30; H150 11.80 10.06 19.84; H151 12.95 11.11 20.67"}, "reactions": [{"sort": "exchange of its NMe₂ with the face's O–H", "equation": "O–H* + Ta(NtBu)(NMe₂)₃ → O–Ta(NtBu)(NMe₂)₂* + HNMe₂", "reacting_bonds": {"where_the_path's_search_began": "at an OH bonded to one Si, with that group's own hydrogen", "bonds_to_form": ["H107–N126", "Ta110–O106"], "bonds_to_break": ["O106–H107"], "bonds_free_to_break_or_stay": ["Ta110–N126"]}, "outcome": "No barrier was found along this path. DFT followed it downhill to the reacted state. It starts 0.31 eV below the reactants apart, with the gas's nearest atom 2.6 Å from one of the surface's.", "values": [{"quantity": "reaction energy with all the products on the surface, from the reactants apart", "eV": {"r²SCAN+rVV10": -2.12, "HSE06-D3(BJ)": -2.21, "optB88-vdW": -2.37, "rev-vdW-DF2": -1.93, "ωB97M-V": -2.25}, "agreement": "The slab's 5 methods with dispersion agree on the sign, and span 0.44 eV, or 21% of r²SCAN+rVV10's value."}, {"quantity": "reaction energy with the by-product in the gas, from the reactants apart", "eV": {"r²SCAN+rVV10": -1.44, "HSE06-D3(BJ)": -1.66, "optB88-vdW": -1.66, "rev-vdW-DF2": -1.36, "ωB97M-V": -1.55}, "agreement": "The slab's 5 methods with dispersion agree on the sign, and span 0.30 eV, or 21% of r²SCAN+rVV10's value."}, {"quantity": "desorption energy of the by-product, which includes the surface's relaxation afterwards, with no barrier searched for", "eV": {"r²SCAN+rVV10": 0.68, "HSE06-D3(BJ)": 0.55, "optB88-vdW": 0.71, "rev-vdW-DF2": 0.57, "ωB97M-V": 0.7}, "agreement": "The slab's 5 methods with dispersion agree on the sign, and span 0.16 eV, or 24% of r²SCAN+rVV10's value."}], "states": [{"state": "the path's start", "is": "no minimum, but the point from which DFT's free relaxation began, as the potential's search placed it", "energy_eV": -0.31, "lengths_Å": {"H107–N126": 2.63, "Ta110–O106": 4.28, "O106–H107": 0.96, "Ta110–N126": 2.03}}, {"state": "the path's end", "is": "a minimum", "energy_eV": -2.12, "lengths_Å": {"H107–N126": 1.02, "Ta110–O106": 2.07, "O106–H107": 2.42, "Ta110–N126": 2.36}, "bonded_neighbours_Å": {"O106": "Si71 1.58, Ta110 2.07", "H107": "N126 1.02", "Ta110": "N115 1.79, N144 1.98, N135 2.01, N126 2.36, O106 2.07", "N126": "H107 1.02, C125 1.47, C127 1.47, Ta110 2.36"}, "bader_charges_e": {"O106": -1.56, "H107": 0.38, "Ta110": 2.59, "N126": -1.1}, "gap_eV": {"r²SCAN+rVV10": 3.26, "HSE06-D3(BJ)": 4.04}, "dipole_e_Å": -0.06}, {"state": "the surface after the step", "is": "a minimum", "lengths_Å": {"Ta110–O106": 1.94}, "bonded_neighbours_Å": {"O106": "Si71 1.59, Ta110 1.94", "Ta110": "N115 1.77, N135 1.97, N144 1.98, O106 1.94"}, "bader_charges_e": {"O106": -1.52, "Ta110": 2.57}, "gap_eV": {"r²SCAN+rVV10": 3.85, "HSE06-D3(BJ)": 4.68}, "band_edges_from_the_vacuum_eV": {"r²SCAN+rVV10": {"highest_filled": -5.05, "lowest_empty": -1.2}, "HSE06-D3(BJ)": {"highest_filled": -5.66, "lowest_empty": -0.99}}, "dipole_e_Å": 0.06}, {"state": "the leaving gas", "is": "a molecule of C₂H₇N", "lengths_Å": {"H107–N126": 1.01}, "bonded_neighbours_Å": {"H107": "N126 1.01", "N126": "H107 1.01, C125 1.45, C127 1.45"}, "bader_charges_e": {"H107": 0.34, "N126": -1.03}, "homo_lumo_gap_eV": {"r²SCAN+rVV10": 5.15, "HSE06-D3(BJ)": 5.61}}], "positions_Å": {"the surface after the step": "Si71 10.33 0.70 14.50; O106 11.20 0.87 15.82; Ta110 12.09 0.63 17.52; C111 15.20 3.10 18.19; C112 15.04 1.83 17.34; C113 15.17 2.19 15.85; C114 16.11 0.81 17.73; N115 13.75 1.26 17.58; H116 14.42 3.82 17.94; H117 16.17 3.56 18.02; H118 15.12 2.85 19.25; H119 16.14 2.65 15.64; H120 14.38 2.89 15.56; H121 15.08 1.30 15.23; H122 16.01 -0.09 17.12; H123 17.11 1.22 17.56; H124 16.01 0.54 18.78; C134 10.93 -2.02 17.91; N135 12.20 -1.30 17.90; C136 13.31 -2.16 18.28; H137 10.12 -1.37 17.56; H138 10.67 -2.36 18.92; H139 10.96 -2.88 17.24; H140 14.24 -1.61 18.22; H141 13.18 -2.53 19.31; H142 13.37 -3.03 17.62; C143 11.55 2.59 19.90; N144 11.10 1.61 18.93; C145 9.70 1.27 19.13; H146 12.60 2.82 19.73; H147 10.97 3.52 19.82; H148 11.43 2.22 20.93; H149 9.34 0.60 18.34; H150 9.52 0.78 20.09; H151 9.07 2.17 19.09"}}, {"sort": "addition of the face's O–H to its tert-butylimido ligand", "equation": "O–H* + Ta(NtBu)(NMe₂)₃ → O–Ta(NHtBu)(NMe₂)₃*", "reacting_bonds": {"where_the_path's_search_began": "at an OH bonded to one Si, with that group's own hydrogen, from a start that also touches an OH bonded to one Si", "bonds_to_form": ["H107–N115", "Ta110–O106"], "bonds_to_break": ["O106–H107"], "pairs_that_the_search_drew_together": ["Ta110–O108"]}, "outcome": "One saddle was found on the path.", "values": [{"quantity": "barrier, from the bound molecule to the highest saddle", "eV": {"r²SCAN+rVV10": 0.29, "HSE06-D3(BJ)": 0.31, "optB88-vdW": 0.19, "rev-vdW-DF2": 0.18, "ωB97M-V": 0.49}, "agreement": "The slab's 5 methods with dispersion span 0.31 eV, or 107% of r²SCAN+rVV10's value."}, {"quantity": "energy of the highest saddle, from the reactants apart", "eV": {"r²SCAN+rVV10": -0.8, "HSE06-D3(BJ)": -0.84, "optB88-vdW": -1.09, "rev-vdW-DF2": -0.72, "ωB97M-V": -0.75}, "agreement": "The slab's 5 methods with dispersion agree on the sign, and span 0.37 eV, or 46% of r²SCAN+rVV10's value."}, {"quantity": "reaction energy with all the products on the surface, from the reactants apart", "eV": {"r²SCAN+rVV10": -2.04, "HSE06-D3(BJ)": -2.06, "optB88-vdW": -2.24, "rev-vdW-DF2": -1.83, "ωB97M-V": -2.13}, "agreement": "The slab's 5 methods with dispersion agree on the sign, and span 0.41 eV, or 20% of r²SCAN+rVV10's value."}], "states": [{"state": "the saddle", "is": "a saddle", "energy_eV": -0.8, "lengths_Å": {"H107–N115": 1.21, "Ta110–O106": 2.97, "O106–H107": 1.29, "Ta110–O108": 5.96}, "angles_deg": {"O106–H107–N115": 162, "H107–O106–Ta110": 47}, "imaginary_wavenumber_per_cm": 475, "bonded_neighbours_Å": {"O106": "Si71 1.57", "H107": "N115 1.21", "O108": "H109 0.97, Si72 1.63", "Ta110": "N115 1.86, N135 1.96, N126 1.97, N144 1.98", "N115": "H107 1.21, C112 1.46, Ta110 1.86"}, "bader_charges_e": {"O106": -1.56, "H107": 0.56, "O108": -1.46, "Ta110": 2.56, "N115": -1.35, "sum over the atoms from the gas": 0.24}, "gap_eV": {"r²SCAN+rVV10": 3.96, "HSE06-D3(BJ)": 4.9}, "dipole_e_Å": 0.71}, {"state": "the path's end", "is": "a minimum", "energy_eV": -2.04, "lengths_Å": {"H107–N115": 1.02, "Ta110–O106": 2.02, "O106–H107": 2.39, "Ta110–O108": 5.4}, "bonded_neighbours_Å": {"O106": "Si71 1.58, Ta110 2.02", "H107": "N115 1.02", "O108": "H109 0.97, Si72 1.64", "Ta110": "N144 1.97, N115 2.00, N135 2.01, N126 2.02, O106 2.02", "N115": "H107 1.02, C112 1.48, Ta110 2.00"}, "bader_charges_e": {"O106": -1.54, "H107": 0.36, "O108": -1.46, "Ta110": 2.72, "N115": -1.26, "sum over the atoms from the gas": 0.38}, "gap_eV": {"r²SCAN+rVV10": 3.79, "HSE06-D3(BJ)": 4.64}, "dipole_e_Å": 0.29}]}], "rates": {"about": "Rates are by transition-state theory, from each named method's energies on r²SCAN+rVV10's structures, with a value for each temperature. The spread is the range of the methods' logarithms. rev-vdW-DF2 and optB88-vdW are close kin, so their agreement shows little. Gases are ideal, with their translation, rigid rotation, symmetry number and spin. Calculated vibrations are r²SCAN+rVV10's harmonic ones, of the whole molecule and of the surface's light atoms that it engages. A small imaginary one counts as real, and any under 50 cm⁻¹ is raised to that. Estimated vibrations come from a rule of ours, which turns a gas's rigid motions into soft vibrations and is fitted to calculated ones, so their prefactors are only typical ones. On 919 calculated states, most of them outside that fit, it misses the free energy's thermal part by 12% on average (about 13-fold in a rate at 280 °C), and by far more with bulky ligands, so it's shifted to match a like calculated state where there is one. Every site is taken to cover 0.2 nm², to match the calculated one, to ignore its neighbours and to trap each molecule that strikes it while it's empty. Desorption follows from that by detailed balance. “At once” marks a constant over kT/h, about 10¹³ s⁻¹, where this theory fails and no spread is given. A reaction's rate is how fast an unreacted site is converted for good, if that were its only reaction. A product can fall back until its by-product leaves, or until a further step uses it up, which is assumed to take a second. Only the time that a site spends unreacted is counted, so a rate can exceed that step's. A reaction with no barrier, whose product lies below the bound molecule, is taken straight from the gas, with no wait as that molecule, so its rate is an upper limit. The rate includes the wait for a molecule, so it can't exceed the collisions, and methods that all reach that limit may still differ on the barrier. Tunnelling, other conformers and a weakly bound molecule's free gliding are left out, so the spread isn't the whole error. These are single steps on an ideal face, and not rates of growth.", "celsius": [150, 250, 350, 450], "gas_pressure_Pa": 10, "log10_collisions_with_a_site_per_second": [4.1, 4.1, 4.0, 4.0], "the_whole_molecule": {"vibrations": "calculated", "entropy_of_adsorption_J_per_mol_K_at_250_C_and_1_bar": -271, "desorption": {"log10_prefactor_per_second_at_250_C": 22.0, "arrhenius_activation_energy_eV_at_250_C": {"r²SCAN+rVV10": 0.95, "optB88-vdW": 1.13, "HSE06-D3(BJ)": 1.0, "ωB97M-V": 1.09}, "log10_rate_constant_per_second": {"r²SCAN+rVV10": [10.7, 12.9, "at once", "at once"], "rev-vdW-DF2": ["at once", "at once", "at once", "at once"], "optB88-vdW": [8.5, 11.1, 12.9, "at once"], "HSE06-D3(BJ)": [10.1, 12.4, "at once", "at once"], "ωB97M-V": [9.0, 11.5, "at once", "at once"]}}, "log10_share_of_sites_taken_if_it_did_not_react": {"r²SCAN+rVV10": [-6.6, -8.8, -10.3, -11.4], "rev-vdW-DF2": [-8.9, -10.7, -11.9, -12.7], "optB88-vdW": [-4.4, -7.1, -8.8, -10.1], "HSE06-D3(BJ)": [-6.0, -8.3, -9.9, -11.0], "ωB97M-V": [-4.9, -7.4, -9.2, -10.4], "spread": [4.5, 3.6, 3.1, 2.6]}}, "reactions": [{"equation": "O–H* + Ta(NtBu)(NMe₂)₃ → O–Ta(NtBu)(NMe₂)₂* + HNMe₂", "note": "No barrier was found on the path to its product, so its rate is an upper limit.", "vibrations": "calculated", "desorption_of_its_by_product": {"log10_prefactor_per_second_at_250_C": 18.2, "arrhenius_activation_energy_eV_at_250_C": {"r²SCAN+rVV10": 0.54, "optB88-vdW": 0.57, "ωB97M-V": 0.56}, "log10_rate_constant_per_second": {"r²SCAN+rVV10": [11.7, 13.0, "at once", "at once"], "rev-vdW-DF2": ["at once", "at once", "at once", "at once"], "optB88-vdW": [11.4, 12.7, "at once", "at once"], "HSE06-D3(BJ)": ["at once", "at once", "at once", "at once"], "ωB97M-V": [11.5, 12.8, "at once", "at once"]}}, "log10_chance_that_a_colliding_molecule_reacts_before_it_leaves": {"r²SCAN+rVV10": [0.0, 0.0, 0.0, 0.0], "rev-vdW-DF2": [0.0, 0.0, 0.0, 0.0], "optB88-vdW": [0.0, 0.0, 0.0, 0.0], "HSE06-D3(BJ)": [0.0, 0.0, 0.0, 0.0], "ωB97M-V": [0.0, 0.0, 0.0, 0.0], "spread": [0.0, 0.0, 0.0, 0.0]}, "log10_rate_per_site_per_second_if_it_were_the_only_reaction": {"r²SCAN+rVV10": [4.1, 4.1, 4.0, 4.0], "rev-vdW-DF2": [4.1, 4.1, 4.0, 4.0], "optB88-vdW": [4.1, 4.1, 4.0, 4.0], "HSE06-D3(BJ)": [4.1, 4.1, 4.0, 4.0], "ωB97M-V": [4.1, 4.1, 4.0, 4.0], "spread": [0.0, 0.0, 0.0, 0.0]}}, {"equation": "O–H* + Ta(NtBu)(NMe₂)₃ → O–Ta(NHtBu)(NMe₂)₃*", "note": "By r²SCAN+rVV10 at 250 °C its product mostly falls back, so its rate rests on the assumed further step, and would be higher if that is quicker.", "vibrations": "calculated and estimated", "over_its_transition_state_from_the_bound_molecule": {"log10_prefactor_per_second_at_250_C": 13.1, "log10_rate_constant_per_second": {"r²SCAN+rVV10": [9.7, 10.4, 10.8, 11.1], "rev-vdW-DF2": [11.1, 11.4, 11.7, 11.9], "optB88-vdW": [10.9, 11.3, 11.6, 11.9], "HSE06-D3(BJ)": [9.5, 10.2, 10.6, 11.0], "ωB97M-V": [7.4, 8.5, 9.2, 9.8], "spread": [3.7, 2.9, 2.5, 2.1]}}, "log10_rate_per_site_per_second_if_it_were_the_only_reaction": {"r²SCAN+rVV10": [3.1, 0.2, -2.7, -4.8], "rev-vdW-DF2": [1.9, -1.7, -4.4, -6.2], "optB88-vdW": [4.1, 2.2, -1.1, -3.4], "HSE06-D3(BJ)": [3.4, 0.4, -2.5, -4.7], "ωB97M-V": [2.5, 0.8, -2.0, -4.2], "spread": [2.2, 3.9, 3.3, 2.8]}}]}, "run_times": ["placing of the adsorbate's starts, by geometry alone: 9 s on 4 vCPUs (AMD EPYC).", "relaxations with a learned potential, and not DFT, 2 runs (151 atoms): 2 to 37 s each on one shared H100.", "anneals by molecular dynamics, and relaxations with a learned potential, and not DFT, 3 runs (141 to 151 atoms): 31 to 45 s each on one shared H100.", "search for poses with the learned potential PET-MAD-S 1.6.0 and D3 (151 atoms): 1,708 s on 16 vCPUs (Intel Xeon).", "r²SCAN+rVV10 relaxation, with the learned potential PET-MAD choosing the steps, 13 runs (109 to 151 atoms): 38 to 361 s each on 16 vCPUs (AMD EPYC, Intel Xeon).", "r²SCAN+rVV10 single point, with a search for lower electronic states, 12 runs (109 to 151 atoms): 52 to 400 s each on 16 vCPUs (AMD EPYC, Intel Xeon).", "r²SCAN+rVV10 relaxation of a molecule in the DFT code, with the learned potential PET-MAD choosing the steps (42 atoms): 170 s on 16 vCPUs (AMD EPYC).", "r²SCAN+rVV10 single point of a molecule in the DFT code, with a search for lower electronic states (42 atoms): 110 s on 16 vCPUs (Intel Xeon).", "search for the step's paths with the learned potential PET-MAD and D3(BJ), 2 runs (151 atoms): 6,435 to 6,552 s each on 16 vCPUs (AMD EPYC).", "first guesses at the step's saddles with the learned potential PET-MAD and D3(BJ), 2 runs (151 atoms): 727 to 805 s each on 16 vCPUs (AMD EPYC).", "searches for saddles and their ends with a learned potential, and not DFT, 6 runs (151 atoms): 41 to 329 s each on one shared H100.", "turning groups about their bonds, with no energies, 2 runs: 3 s each on 4 vCPUs (Intel Xeon).", "checks of the proposed structures with the learned potential PET-MAD and D3(BJ), 2 runs (151 atoms): 180 to 287 s each on 8 vCPUs (Intel Xeon).", "r²SCAN+rVV10 search for saddles and their ends in the DFT code, with the learned potential PET-MAD choosing the steps, 2 runs (151 atoms): 2,060 to 2,396 s each on 32 vCPUs (AMD EPYC, Intel Xeon).", "r²SCAN+rVV10 relaxation of a molecule in the DFT code, with the learned potential PET-MAD choosing the steps (10 atoms): 25 s on 8 vCPUs (Intel Xeon).", "r²SCAN+rVV10 single point of a molecule in the DFT code, with a search for lower electronic states (10 atoms): 31 s on 8 vCPUs (Intel Xeon).", "rev-vdW-DF2 single point of a molecule in the DFT code, with a search for lower electronic states (42 atoms): 83 s on 16 vCPUs (Intel Xeon).", "optB88-vdW single point of a molecule in the DFT code, with a search for lower electronic states (42 atoms): 38 s on 16 vCPUs (AMD EPYC).", "HSE06-D3(BJ) single point of a molecule in the DFT code, with a search for lower electronic states (42 atoms): 77 s on 16 vCPUs (AMD EPYC).", "ωB97M-V single point of a molecule in the DFT code, with a search for lower electronic states (42 atoms): 281 s on 16 vCPUs (AMD EPYC).", "rev-vdW-DF2 single point of a molecule in the DFT code, with a search for lower electronic states (10 atoms): 26 s on 8 vCPUs (Intel Xeon).", "optB88-vdW single point of a molecule in the DFT code, with a search for lower electronic states (10 atoms): 32 s on 8 vCPUs (AMD EPYC).", "HSE06-D3(BJ) single point of a molecule in the DFT code, with a search for lower electronic states (10 atoms): 34 s on 8 vCPUs (Intel Xeon).", "ωB97M-V single point of a molecule in the DFT code, with a search for lower electronic states (10 atoms): 86 s on 8 vCPUs (Intel Xeon).", "rev-vdW-DF2 single point, with a search for lower electronic states, 2 runs (109 to 151 atoms): 49 to 70 s each on 16 vCPUs (AMD EPYC).", "optB88-vdW single point, with a search for lower electronic states, 2 runs (109 to 151 atoms): 37 to 67 s each on 16 vCPUs (AMD EPYC).", "HSE06-D3(BJ) single point, with a search for lower electronic states (109 atoms): 16 s on one H200.", "ωB97M-V single point, with a search for lower electronic states (109 atoms): 30 s on one H200.", "rev-vdW-DF2 single points on 2 structures in the DFT code, with a search for lower electronic states (151 atoms): 463 s on 16 vCPUs (Intel Xeon).", "optB88-vdW single points on 2 structures in the DFT code, with a search for lower electronic states (151 atoms): 584 s on 16 vCPUs (Intel Xeon).", "HSE06-D3(BJ) single points on 2 structures in the DFT code, with a search for lower electronic states (151 atoms): 618 s on 16 vCPUs (Intel Xeon).", "ωB97M-V single points on 2 structures in the DFT code, with a search for lower electronic states (151 atoms): 4,103 s on 16 vCPUs (Intel Xeon).", "rev-vdW-DF2 single points on 3 structures in the DFT code, with a search for lower electronic states (151 atoms): 302 s on 16 vCPUs (AMD EPYC).", "optB88-vdW single points on 3 structures in the DFT code, with a search for lower electronic states (151 atoms): 280 s on 16 vCPUs (AMD EPYC).", "HSE06-D3(BJ) single points on 3 structures in the DFT code, with a search for lower electronic states (151 atoms): 1,189 s on 16 vCPUs (Intel Xeon).", "ωB97M-V single points on 3 structures in the DFT code, with a search for lower electronic states (151 atoms): 1,912 s on 16 vCPUs (AMD EPYC).", "r²SCAN+rVV10 force constants by finite differences in the DFT code, 14 runs (42 to 151 atoms): 116 to 3,331 s each on 16 vCPUs (AMD EPYC, Intel Xeon).", "HSE06-D3(BJ) single point, with a search for lower electronic states (151 atoms): 321 s on 16 vCPUs (AMD EPYC).", "a run of the DFT code that needed more memory (151 atoms): 2,758 s on 16 vCPUs (Intel Xeon).", "ωB97M-V single point, with a search for lower electronic states (151 atoms): 1,668 s on 32 vCPUs (Intel Xeon).", "r²SCAN+rVV10 force constants by finite differences in the DFT code (10 atoms): 754 s on 8 vCPUs (Intel Xeon)."]}